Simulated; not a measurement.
{"material": "amorphous Si₇₀C₂₂N₈ at 2.622 g/cm³", "family": "covalent amorphous films", "design": {"base": "Si", "second": "N", "second_percent": 8, "third": "C", "third_percent": 22, "fourth": null, "fourth_percent": 0, "packing": 105}, "nominal_atomic_percent": {"C": 22.0, "N": 8.0, "Si": 70.0}, "method": "One cell of this glass, which learned potentials quenched from the melt and DFT then relaxed. One cell's values scatter about the glass's. Springs hindered gas molecules from forming while it was hot, and where there is Si they also hinder any O from bonding to C or H. The density is an input. So fast a quench leaves far more dangling bonds than a real film has, and the composition may really crystallise or unmix. VASP then calculated the cells in r²SCAN+rVV10 at one k-point, without spin. A cell counts as relaxed if no force is over 0.15 eV/Å. A learned potential proposes how the ions follow a strain or a field, and directions in which it slides are pinned. That can leave one cell's modulus a fifth too high. The moduli are Voigt's averages, an upper bound. Neighbours are counted within 0.4 Å of the sum of their covalent radii but not across four-membered rings, and their means are over the atoms other than hydrogen. The mean bond length averages each kind of bond's median, and leaves out bonds to hydrogen. The formation energy is from the elements' crystals and molecules, whose runs had their own cutoff and k-meshes, with no correction. The electrons' responses are plain r²SCAN's. The spectrum is of independent electrons on a finer mesh, with the empty bands raised by HSE06's shift. The index is at 633 nm, from ε∞ in a finite field, with that spectrum's dispersion. A defect's absorption can pull a cell's index below √ε∞.", "check_against_measurements": {"summary": "Against measurements on deposited films, at their measured densities, this method's mean error, and its root-mean-square error in a change, were: Young's modulus 15% high and 31% (9 cases, and 4 with no value); index 31% high and 76% (10 cases, and 7 with no value); dielectric constant κ 4% low and 23% (13 cases, and 1 with no value). Over amorphous materials of all sorts, they were 1% high and 2% for 50 bond lengths, and 1% high and 13% for 53 coordination numbers. The index did no better than predicting no change. No formation energy or thermal conductivity was compared.", "properties": {"Young's modulus": {"bar": "missed, with an error in a change of 31%, against a bar of 22% and 143% for predicting no change", "least_change_taken_as_resolved": "37%"}, "dielectric constant κ": {"bar": "missed, with an error in a change of 23%, against a bar of 15% and 40% for predicting no change", "least_change_taken_as_resolved": "27%"}, "mean bond length": {"bar": "missed, with an error in a change of 2.7% among films, against a bar of 2% and 22% for predicting no change", "least_change_taken_as_resolved": "4%"}, "mean coordination number": {"bar": "missed, with an error in a change of 13% (15% among films), against a bar of 10% and 69% for predicting no change", "least_change_taken_as_resolved": "17%"}}, "failed": {"refractive index": "an error in a change of 76%, against a bar of 3.5% and 18% for predicting no change"}}, "atoms_in_the_cell": {"C": 22, "N": 8, "Si": 70}, "density_g_per_cm3": 2.622, "youngs_modulus_gpa": 171.494, "mean_coordination": 3.92, "mean_bond_length_angstrom": 2.099, "formation_energy_ev_per_atom": 0.071, "pressure_gpa": -2.613, "bulk_modulus_gpa": 103.975, "shear_modulus_gpa": 69.992, "hse06_gap_between_levels_at_gamma_ev": 0.264, "failures": ["It gave no response to a field. Its gap in r²SCAN is under 0.25 eV, which is too narrow for a finite field."], "structure_from_the_learned_potential": {"cubic_cell_side_angstrom": 11.405, "positions_angstrom": {"C": [[5.957, 7.917, 5.412], [6.152, 2.196, 2.71], [9.116, 8.666, 2.722], [6.581, 7.523, 10.798], [7.439, 10.382, 0.486], [6.634, 10.443, 3.512], [9.794, 8.534, 10.836], [9.829, 0.172, 10.569], [10.546, 10.845, 4.574], [5.855, 10.933, 6.438], [5.032, 8.396, 8.26], [8.486, 9.611, 5.802], [8.777, 6.31, 1.363], [3.223, 1.096, 6.803], [7.868, 2.261, 0.114], [9.809, 0.282, 7.513], [7.843, 7.243, 7.806], [7.73, 9.88, 8.86], [0.28, 7.21, 1.658], [8.001, 1.39, 5.028], [3.603, 10.74, 4.11], [8.876, 0.405, 2.352]], "N": [[10.259, 8.733, 7.934], [8.604, 3.607, 2.695], [9.074, 4.202, 5.349], [6.438, 4.831, 1.252], [3.381, 9.305, 6.188], [3.553, 6.491, 6.356], [10.661, 2.256, 4.039], [0.537, 10.247, 9.221]], "Si": [[9.712, 4.824, 2.068], [4.176, 2.669, 5.971], [7.867, 9.054, 10.609], [3.112, 0.777, 2.975], [9.174, 5.995, 8.328], [1.605, 10.141, 0.581], [8.582, 0.55, 0.518], [1.802, 4.682, 8.445], [5.953, 10.147, 8.221], [3.284, 6.373, 1.409], [4.44, 7.989, 6.534], [6.45, 1.432, 6.23], [7.144, 1.808, 9.766], [0.591, 4.96, 6.271], [10.854, 1.867, 7.732], [9.045, 2.901, 4.258], [8.065, 7.075, 2.957], [8.595, 8.87, 7.529], [10.614, 7.612, 9.24], [3.189, 1.061, 8.737], [2.281, 5.224, 3.387], [2.869, 2.948, 3.919], [10.569, 0.672, 3.183], [8.669, 0.109, 9.027], [7.235, 3.264, 1.624], [11.229, 4.193, 0.424], [5.679, 11.097, 0.28], [7.247, 3.127, 7.878], [1.167, 6.161, 0.299], [2.732, 3.043, 9.934], [9.307, 3.272, 10.741], [5.234, 5.365, 2.45], [0.671, 2.914, 4.896], [4.917, 9.773, 3.107], [5.739, 7.495, 3.547], [3.479, 8.369, 9.422], [1.378, 1.254, 6.393], [7.958, 4.775, 9.755], [3.739, 4.892, 7.123], [6.737, 9.698, 5.275], [5.91, 5.062, 7.873], [9.8, 9.107, 4.454], [6.322, 7.158, 8.923], [1.132, 0.656, 1.78], [4.029, 9.721, 1.016], [2.149, 6.583, 5.306], [4.727, 7.803, 11.362], [1.13, 2.317, 0.103], [9.427, 3.907, 7.065], [7.002, 6.581, 6.287], [8.013, 10.084, 2.274], [1.498, 6.863, 9.454], [7.348, 5.959, 0.224], [8.756, 5.89, 4.964], [7.275, 0.825, 3.415], [9.968, 7.769, 1.191], [10.833, 1.681, 10.069], [10.928, 10.086, 10.679], [0.063, 6.003, 3.132], [0.658, 10.562, 5.613], [1.773, 8.307, 2.147], [2.37, 9.272, 4.676], [4.014, 10.944, 5.944], [4.856, 1.448, 1.556], [9.157, 11.397, 5.777], [5.236, 3.441, 3.824], [11.112, 10.216, 7.714], [5.258, 0.455, 9.574], [10.87, 6.986, 5.189], [2.227, 10.435, 9.661]]}}, "structure_relaxed_by_dft": {"cubic_cell_side_angstrom": 11.405, "positions_angstrom": {"C": [[5.934, 7.886, 5.401], [6.11, 2.203, 2.661], [9.098, 8.695, 2.69], [6.554, 7.517, 10.78], [7.433, 10.401, 0.458], [6.643, 10.46, 3.501], [9.776, 8.52, 10.823], [9.82, 0.158, 10.562], [10.51, 10.888, 4.558], [5.859, 10.93, 6.423], [4.998, 8.382, 8.207], [8.48, 9.604, 5.778], [8.755, 6.308, 1.348], [3.204, 1.094, 6.83], [7.876, 2.29, 0.082], [9.792, 0.267, 7.504], [7.845, 7.252, 7.785], [7.732, 9.87, 8.835], [0.241, 7.208, 1.717], [7.976, 1.432, 5.012], [3.648, 10.894, 4.039], [8.863, 0.433, 2.331]], "N": [[10.281, 8.717, 7.906], [8.561, 3.621, 2.697], [9.146, 4.26, 5.325], [6.384, 4.837, 1.225], [3.363, 9.294, 6.011], [3.419, 6.471, 6.407], [10.659, 2.278, 4.013], [0.525, 10.269, 9.221]], "Si": [[9.672, 4.834, 2.094], [4.212, 2.655, 6.006], [7.864, 9.055, 10.585], [3.105, 0.899, 2.853], [9.189, 6.023, 8.3], [1.665, 10.08, 0.6], [8.577, 0.564, 0.5], [1.96, 4.544, 8.688], [5.951, 10.125, 8.187], [3.225, 6.43, 1.504], [4.377, 7.964, 6.473], [6.416, 1.461, 6.213], [7.151, 1.84, 9.74], [0.633, 4.543, 6.605], [10.879, 1.811, 7.743], [9.038, 2.931, 4.258], [8.06, 7.108, 2.955], [8.608, 8.874, 7.509], [10.61, 7.615, 9.248], [3.212, 0.983, 8.783], [2.145, 5.165, 3.462], [2.92, 2.974, 3.933], [10.541, 0.69, 3.166], [8.667, 0.099, 9.025], [7.206, 3.272, 1.596], [11.24, 4.183, 0.497], [5.678, 11.099, 0.243], [7.348, 3.134, 7.834], [1.133, 6.159, 0.367], [2.92, 2.874, 10.215], [9.373, 3.268, 10.725], [5.195, 5.366, 2.451], [0.692, 2.837, 4.887], [4.94, 9.805, 3.077], [5.712, 7.504, 3.537], [3.452, 8.346, 9.396], [1.371, 1.225, 6.414], [8.037, 4.781, 9.77], [3.748, 4.871, 7.185], [6.732, 9.697, 5.254], [5.968, 5.07, 7.794], [9.791, 9.155, 4.408], [6.316, 7.164, 8.89], [1.082, 0.582, 1.783], [4.071, 9.724, 1.004], [1.874, 6.282, 5.553], [4.7, 7.798, 11.344], [1.1, 2.266, 0.154], [9.581, 3.967, 7.03], [7.022, 6.574, 6.251], [8.002, 10.11, 2.245], [1.499, 6.818, 9.509], [7.313, 5.961, 0.217], [8.864, 5.965, 4.981], [7.259, 0.85, 3.381], [9.948, 7.783, 1.182], [10.848, 1.651, 10.06], [10.933, 10.076, 10.712], [11.372, 5.995, 3.163], [0.628, 10.597, 5.578], [1.746, 8.299, 2.219], [2.381, 9.514, 4.502], [4.028, 10.969, 5.909], [4.82, 1.553, 1.393], [9.125, 0.003, 5.766], [5.397, 3.504, 3.906], [11.115, 10.215, 7.699], [5.298, 0.439, 9.539], [10.973, 7.198, 5.137], [2.215, 10.392, 9.661]]}}, "run_times": ["melt and quenches on learned NEPs in LAMMPS, and an anneal on PET-MAD-S 1.6, 6 runs (100 atoms): 4,437 to 4,731 s each on 4 vCPUs (AMD EPYC).", "r²SCAN+rVV10 relaxation in VASP, 6 runs (100 atoms): 307 to 696 s each on 16 vCPUs (AMD EPYC, Intel Xeon).", "r²SCAN response to a field in VASP, 2 runs (100 atoms): 1,334 to 2,038 s each on 16 vCPUs (AMD EPYC).", "r²SCAN+rVV10 force constants in VASP, 2 runs (100 atoms): 580 to 822 s each on 16 vCPUs (AMD EPYC).", "r²SCAN+rVV10 elastic constants in VASP, 6 runs (100 atoms): 672 to 965 s each on 16 vCPUs (AMD EPYC, Intel Xeon).", "HSE06 levels in VASP, 4 runs (100 atoms): 89 to 121 s each on 16 vCPUs (AMD EPYC, Intel Xeon).", "r²SCAN optical spectrum in VASP, 4 runs (100 atoms): 275 to 585 s each on 16 vCPUs (AMD EPYC, Intel Xeon).", "r²SCAN response to a field in VASP, with no result, 2 runs: 61 to 94 s each on 16 vCPUs (AMD EPYC)."]}